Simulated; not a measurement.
{"fragment": "TiBr4", "formula": "TiBr4", "covered_by": "Br*, 12 in the cell, or 8.8 a nm²", "face": "C54-TiSi₂(111)", "about": "Part of a network of reactions for the thermal atomic layer deposition of TiSi2 on itself. The slab was cut from the crystal at rev-vdW-DF2's lattice (a = 4.805, b = 8.267, c = 8.541 Å), and is 6.9 Å thick, with its lowest 42% of atoms held and Si outermost. In rev-vdW-DF2 it had the lowest surface energy of 26 endings of 9 low-index faces that aren't polar, each in its smallest cell, at chemical potentials midway between those of the film's equilibria with its two neighbouring solids. In rev-vdW-DF2's tests of this slab with Cl, CO and an adatom, a finer k-mesh than the energies' moved an energy of adsorption by up to 0.01 eV (1.1%), a wider cell (where the site was the same) by 0.006 eV (0.5%), and more held layers by 0.04 eV (3.5%), where the percentages are of those energies' mean size. The film is taken to be this form of the crystal, though it may grow in another, or be amorphous.", "method": "Plane-wave PAW DFT in our DFT code. rev-vdW-DF2 made the structures and vibrations, from starts that learned potentials proposed, and r²SCAN+rVV10, optB88-vdW and RPBE are single points on those structures. optB88-vdW is close kin to rev-vdW-DF2, so their agreement shows little. RPBE has no dispersion, so it binds large fragments too weakly, to the slab and to each other. A star marks what is adsorbed. Energies are electronic, with no zero-point energy unless they say so. PET-MAD ran with D3 dispersion. The slab is Ti24Si48, with its lowest 30 atoms held, in a cell of 1.36 nm² by 27.5 Å, with a dipole correction. Its k-mesh is 2×2 shifted for structures and 3×3 for energies, which are extrapolated from a Gaussian smearing of 0.2 eV. Each energy had a search for lower electronic states. rev-vdW-DF2's also tested for a magnet, and the other methods have spin only where it found one. In a bond or a structure the slab's atoms are marked (s) and the layer's (l), and z is from the slab's highest atom under the layer alone. Atoms count as bonded within 1.22 times the sum of their covalent radii plus 0.1 Å, and hollows of different stacking aren't told apart. Wavenumbers are with the slab held still, so by the reduced mass the stretch of a bond to one of its atoms is too low, by up to about half where that atom is much the lighter. The layer is held still too, so the stretch of a heavy atom's bond to one of its light atoms can be several times too low. The layer's copies are spectators, and whatever the equation names is added to them. Every structure has that same count, which stay whole on the slab but are arranged anew, and its energy is taken against the layer alone, as its own search arranged it, which needn't be the lowest way. What is added can squeeze the spectators into the rest of a small cell, which can cost more than on a wide face at this coverage. Only a metal atom that is added, bare or in a complex, may bond to spectators, and not if one of its ligands is their like. Any other bond to one counts as another species, and so as another step. Whether such a layer would form, or last at a process's temperature, isn't tested here.", "the_layer_alone_in_rev-vdW-DF2": {"copies_by_their_bonds": {"Br to 1 Si and 1 Ti": 5, "Br to 1 Si": 4, "Br to 1 Si and 2 Ti": 2, "Br to 2 Si and 1 Ti": 1}, "it_rebuilds_the_face": "It moves atoms of the slab by up to about 1.8 Å."}, "known_errors": ["Against 9 binding energies of H, O and small molecules on Ru, Rh and Ir, derived from measurements, the mean absolute error was 0.33 eV (29% of the mean size) in rev-vdW-DF2, 0.49 (43%) in r²SCAN+rVV10, 0.33 (29%) in optB88-vdW and 0.29 (25%) in RPBE. In rev-vdW-DF2, all of them were too strong. RPBE's error is mostly that of NH₃ and two alkanes, which it binds too weakly or not at all. In rev-vdW-DF2, 7 differences between them of over 0.2 eV (0.61 on average) were 25% off, and 100% had the right sign. So rev-vdW-DF2 missed our pass mark (0.2 eV and 25%, with differences under 50% off and 85% right in sign). Trends between faces are barely tested. No measured case had a halogen, a precursor or a large ligand, or was on Mo or a compound.", "In all 26 whole reactions that were checked against tabulated enthalpies (of metal halides, carbonyls and RuO₄), all four methods put the way from the gaseous precursor to the film too far uphill, by a mean 1.6 to 1.9 eV a molecule (47% to 57% of the mean size). Their spread doesn't show this error, and how it's shared among the steps is unknown.", "That check is of clean faces. Among spectators only two values were checked, water's binding among O on Ru and CO's barrier to burning among O on Rh (with 0.44 of a layer, against the measured 0.5), and the mean absolute error was 0.18 eV (20% of the mean size) in rev-vdW-DF2, 0.33 (37%) in r²SCAN+rVV10, 0.18 (21%) in optB88-vdW and 0.27 (30%) in RPBE. These are too few for a pass.", "A lower arrangement may exist. A fragment that is no step's reactant has seldom had such a start.", "Of 161 random states and tops on covered faces, a search twice as long from another seed found one lower by over 0.1 eV for 29 (18%), by 1.12 eV at most, and only a higher one for 25. It found one for 1 of the 2 that had none.", "In 14 random cases with no spin in the narrower cells, VASP's r²SCAN+rVV10 gave the saddles' heights over their two ends within 0.008 eV of this program's on average (1.0% of their mean size), and 0.04 eV at worst."], "search": "The learned potential PET-MAD relaxed 56 starts, and then 48 changes to the lowest. The starts brought the free molecule down onto the layer or into a hole in it, or took its poses from the clean face, so a lower form may lie behind a barrier. Some were set aside, as one of the slab's atoms left its site (13 starts); it bonded to a spectator (6 starts); a spectator rose out of contact with the slab (5 starts); two spectators came within bonding distance (4 starts); it broke up (1 start). Another learned potential relaxed the lowest again. DFT relaxed 6 of the proposed structures.", "reaction": "TiBr4(g) → TiBr4*", "its_energy_eV": {"covered": {"rev-vdW-DF2": -0.46, "r²SCAN+rVV10": -0.49, "optB88-vdW": -0.64, "RPBE": 0.27, "range": "0.91 eV, 196% of their mean size (0.18 eV without RPBE)", "signs": "differ, but only by RPBE's"}, "clean": {"rev-vdW-DF2": -0.99, "r²SCAN+rVV10": -0.97, "optB88-vdW": -0.98, "RPBE": 0.54}}, "rise_from_the_clean_face_eV": {"rev-vdW-DF2": 0.52, "r²SCAN+rVV10": 0.48, "optB88-vdW": 0.34, "RPBE": -0.27, "range": "0.79 eV, 196% of their mean size (0.18 eV without RPBE)", "signs": "differ, but only by RPBE's"}, "in_rev-vdW-DF2": {"bonded": "it lies clear of the slab", "bonded_on_the_clean_face": "Ti to 2 Si and 1 Ti; Br to 1 Ti (×2)", "bonds_to_the_slab_Å": "none, and the nearest contact is 4.78 Å", "own_bonds_Å": {"Ti1–Br2": 2.33, "Ti1–Br3": 2.34, "Ti1–Br4": 2.33, "Ti1–Br5": 2.33}, "bader_charge_e": -0.01, "bader_charges_e": {"Ti1": 1.75, "Br2": -0.43, "Br3": -0.45, "Br4": -0.44, "Br5": -0.44}, "work_function_eV": {"the_layer_alone": 5.2, "with_it": 5.18}, "wavenumbers_cm-1": "6 12 18 19 22 27 69 71 86 87 88 223 375 378 386", "to_the_nearest_spectators_Å": ["Br3–Br(l) 3.78", "Br5–Br(l) 3.81", "Br2–Br(l) 3.83"], "structure_Å": "Ti1 0.00 0.00 4.96; Br2 0.89 2.05 4.30; Br3 1.50 -1.72 4.46; Br4 -0.44 0.02 7.25; Br5 -1.98 -0.36 3.79; Br(l) 1.75 -0.55 0.87; Br(l) -1.46 0.27 0.06; Br(l) 0.18 3.30 0.76"}, "notes": ["TiBr4* is bound differently on the clean face (Ti to 2 Si and 1 Ti; Br to 1 Ti (×2)), so the two faces' values are of unlike states."], "doubts": ["Some of these results are doubtful; see the notes after them."], "notes_on_the_results": {"doubts": ["TiBr4*, with the layer, moves an atom of the slab by about 1.75 Å, so it doesn't simply lie on the face as that was cut.", "On PET-MAD 10 of 56 starts of TiBr4* broke up, so it may split where it reaches the slab, as most of those starts put it in a ready hole in the layer. Its state is only the lowest that stayed whole.", "In rev-vdW-DF2 1 of 5 starts of TiBr4* on the clean face didn't stay as they were. The lowest of those became TiBr3* + Br*, 0.01 eV below the given state, which may be short-lived.", "The layer itself may not last. In rev-vdW-DF2 a structure of it in which one of the slab's atoms left its site lay 0.65 eV lower, and was set aside."]}, "run_times": ["a search for a fragment's layers with the learned potential PET-MAD (96 atoms): 2,700 s on 16 vCPUs (AMD EPYC).", "anneals by molecular dynamics, and relaxations with a learned potential, and not DFT (84 atoms): 110 s on one shared H100.", "relaxations with a learned potential, and not DFT, 2 runs (84 to 89 atoms): 2 to 3 s each on one shared H100.", "rev-vdW-DF2 relaxation of a slab in our DFT code, 11 runs (84 to 89 atoms): 79 to 254 s each on 16 vCPUs (AMD EPYC, Intel Xeon).", "rev-vdW-DF2 single point on a slab in our DFT code, with a search for lower electronic states, 4 runs (84 to 89 atoms): 42 to 469 s each on 16 vCPUs (AMD EPYC, Intel Xeon).", "a search for a fragment's poses with the learned potential PET-MAD (77 atoms): 675 s on 16 vCPUs (AMD EPYC).", "a search for a fragment's poses among spectators with the learned potential PET-MAD (89 atoms): 488 s on 16 vCPUs (AMD EPYC).", "r²SCAN+rVV10 single point on a slab in our DFT code, with a search for lower electronic states, 2 runs (84 to 89 atoms): 349 to 465 s each on 16 vCPUs (Intel Xeon).", "optB88-vdW single point on a slab in our DFT code, with a search for lower electronic states, 2 runs (84 to 89 atoms): 48 to 57 s each on 16 vCPUs (AMD EPYC, Intel Xeon).", "RPBE single point on a slab in our DFT code, with a search for lower electronic states, 2 runs (84 to 89 atoms): 35 to 49 s each on 16 vCPUs (AMD EPYC, Intel Xeon).", "rev-vdW-DF2 force constants of an adsorbate by finite differences in our DFT code (89 atoms): 614 s on 16 vCPUs (Intel Xeon)."]}